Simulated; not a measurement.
{"step": "cyclo[CH(O)CHCHCHCH]* → (Cp)* + O*", "abbreviations": {"Cp": "cyclopentadienyl, C5H5"}, "face": "Co(0001)", "about": "Part of a network of reactions for the thermal atomic layer deposition of Co on itself. The slab was cut from the crystal at rev-vdW-DF2's lattice (a = 2.478, c = 4.003 Å), and is 6.0 Å thick, with its lowest 50% of atoms held. It's a magnet in rev-vdW-DF2, with up to 1.7 μB on an atom, and the learned potentials that proposed its structures take no spin. In rev-vdW-DF2's tests of this slab with Cl, CO and an adatom, a finer k-mesh than the energies' moved an energy of adsorption by up to 0.02 eV (1.2%), a wider cell (where the site was the same) by 0.01 eV (0.7%), and more held layers by 0.02 eV (0.9%), where the percentages are of those energies' mean size. r²SCAN+rVV10 makes the clean slab a stronger magnet than rev-vdW-DF2 does (1.80 μB an atom against 1.67), and can stand apart on it: counted from CH₄ and H₂, it puts a C atom 0.67 eV higher, against at most 0.13 on the pure metals without spin.", "method": "Plane-wave PAW DFT in our DFT code. rev-vdW-DF2 made the structures and vibrations, from starts that learned potentials proposed, and r²SCAN+rVV10, optB88-vdW and RPBE are single points on those structures. optB88-vdW is close kin to rev-vdW-DF2, so their agreement shows little, and RPBE has no dispersion, so it binds large fragments too weakly. A star marks what is adsorbed. Each fragment is alone in its cell on a clean face, where a film that grows is crowded and rough. Energies are electronic, with no zero-point energy unless they say so. The slab is Co64, with its lowest 32 atoms held, in a cell of 0.85 nm² by 22.5 Å, with a dipole correction. Its k-mesh is 2×2 shifted for structures and 3×3 shifted for energies, which are extrapolated from a Gaussian smearing of 0.2 eV. Each energy had a search for lower electronic states. rev-vdW-DF2's also tested for a magnet, and the other methods have spin only where it found one. Wavenumbers are with the slab held still, so by the reduced mass the stretch of a bond to one of its atoms is too low, by up to about half where that atom is much the lighter. Reactants and products are each at their lowest found, and apart, from runs that aren't among those timed here. Atoms count as bonded within 1.22 times the sum of their covalent radii plus 0.1 Å, and hollows of different stacking aren't told apart.", "search": "The learned potential PET-MAD began 18 scans and 40 guesses with the bonds half made, and refined the lowest, which it also tried at 24 other places. Another learned potential climbed from 32 copies of the lowest tops. DFT tried 4 of the lowest paths, and a lower one may exist. Moves between sites and conformers are taken to be faster than the step. One calculator jumped between all these structures, which is the likely cause of any warning on its trajectory's energy.", "known_errors": ["Against 15 barriers of small molecules on Ru, Rh, Ir and NiAl, derived from measurements (three are those of functionals that match molecular beams, one of them RPBE), the mean absolute error was 0.41 eV (46% of the mean size) in rev-vdW-DF2, 0.50 (55%) in r²SCAN+rVV10, 0.35 (39%) in optB88-vdW and 0.16 (18%) in RPBE. On average rev-vdW-DF2 put the 7 from the gas 0.56 eV (77%) too low, the 5 splittings on the surface 0.29 eV (31%) too low and the 3 recombinations 0.28 eV (22%) too high. In rev-vdW-DF2, 29 differences between them of over 0.2 eV (0.87 on average) were 58% off, and 86% had the right sign. So rev-vdW-DF2 missed our pass mark (0.2 eV and 25%, with differences under 50% off and 85% right in sign). RPBE met it. Trends between faces are barely tested. No measured case had a halogen, a precursor or a large ligand, or was on Mo or a silicide.", "A random 162 steps were searched again on PET-MAD alone, about three times as hard and from another seed. In rev-vdW-DF2 its top was over 0.1 eV lower (about 14% of a typical barrier) in 24, and that much higher in 11. Only 10 of the lower ones were converged saddles that lead to the products, and those were at most 0.5 eV lower.", "As a test of the program alone, VASP made r²SCAN+rVV10 single points on the same structures for 1099 steps of smaller fragments without spin. Its barriers differed from our DFT code's by a mean 0.004 eV (0.6% of their mean size), and by at most 0.03."], "outcome": "The top is a saddle that was converged on DFT's forces, with a negative curvature along its mode. DFT relaxations from its two sides gave the structures before and after it. Those could stop at 0.05 eV/Å, so either may be a shelf and no true minimum.", "top_above_the_reactants_eV": {"rev-vdW-DF2": 0.38, "r²SCAN+rVV10": 0.8, "optB88-vdW": 0.34, "RPBE": 0.43, "range": "0.46 eV, 94% of their mean size (0.46 eV without RPBE)"}, "reaction_energy_eV": {"rev-vdW-DF2": -1.14, "r²SCAN+rVV10": -0.75, "optB88-vdW": -1.17, "RPBE": -1.13, "range": "0.42 eV, 40% of their mean size (0.42 eV without RPBE)", "signs": "agree"}, "rates": {"about": "By transition-state theory, at kT/h over the highest in free energy of the top and the two sides, with no tunnelling, diffusion or count of equivalent paths. Where two fragments meet, a constant is per site, and is to be multiplied by both coverages. The adsorbate's atoms vibrate harmonically on a rigid slab, with imaginary modes and those under 50 cm⁻¹ raised to that, which understates the entropy of what is loosely bound.", "°C": [200, 300, 400], "forward": {"rev-vdW-DF2_zero_point_change_to_the_top_eV": -0.04, "rev-vdW-DF2_prefactor_over_the_top_at_300_°C_per_s": "1.7e+13", "log10_rate_constant_per_s": {"rev-vdW-DF2": [9.5, 10.2, 10.7], "r²SCAN+rVV10": [5.1, 6.5, 7.6], "optB88-vdW": [10.0, 10.6, 11.0], "RPBE": [9.0, 9.8, 10.3], "range": [4.9, 4.1, 3.4], "range_without_RPBE": [4.9, 4.1, 3.4]}}, "backward": {"rev-vdW-DF2_zero_point_change_to_the_top_eV": -0.02, "rev-vdW-DF2_prefactor_over_the_top_at_300_°C_per_s": "4.3e+12", "log10_rate_constant_per_s": {"rev-vdW-DF2": [-3.4, -0.5, 1.4], "r²SCAN+rVV10": [-3.7, -0.8, 1.2], "optB88-vdW": [-3.3, -0.5, 1.5], "RPBE": [-3.8, -0.9, 1.1], "range": [0.5, 0.4, 0.4], "range_without_RPBE": [0.4, 0.3, 0.3]}}}, "in_rev-vdW-DF2": {"apart": {"cyclo[CH(O)CHCHCHCH]*": "O to 3 Co; C to 1 Co (×5)", "(Cp)*": "C to 1 Co (×4); C to 2 Co", "O*": "O to 3 Co"}, "along_the_path": {"before": {"eV_against_the_top_on_the_structures_mesh": -0.33, "parting_O1–C2_Å": 1.46, "bonded": "O to 3 Co; C to 1 Co (×3); C to 2 Co"}, "top": {"eV_against_the_top_on_the_structures_mesh": 0.0, "parting_O1–C2_Å": 1.81, "bonded": "O to 3 Co; C to 1 Co (×4)"}, "after": {"eV_against_the_top_on_the_structures_mesh": -1.54, "parting_O1–C2_Å": 3.39, "bonded": "O to 3 Co; C to 1 Co (×5)"}}, "at_the_top": {"bonds_to_the_slab_Å": {"O1–Co(s)": [1.87, 1.92, 2.03], "C4–Co(s)": [2.05], "C6–Co(s)": [2.23], "C8–Co(s)": [1.98], "C10–Co(s)": [2.19]}, "own_bonds_Å": {"C2–C4": 1.48, "C4–C6": 1.46, "C6–C8": 1.47, "C2–C10": 1.47, "C8–C10": 1.47}, "bader_charge_e": -1.11, "bader_charges_e": {"O1": -0.93, "C2": 0.15, "C4": -0.13, "C6": -0.18, "C8": -0.13, "C10": -0.16}, "work_function_eV": {"clean": 5.21, "with_it": 4.17}, "d_band_centre_of_the_bonded_atoms_when_clean_eV": -1.39, "moment_of_the_cell_μB": {"clean": 106.89, "with_it": 105.46}, "largest_move_of_a_slab_atom_Å": 0.17, "wavenumbers_cm-1": "445i 80 116 148 241 277 328 357 413 564 591 708 717 737 760 830 865 916 925 951 1013 1022 1065 1208 1224 1249 1310 1313 2958 3030 3049 3069 3083", "structure_Å": "O1 0.00 0.00 1.29; C2 0.77 -1.21 2.40; H3 0.42 -0.63 3.27; C4 0.21 -2.54 2.13; H5 -0.72 -2.87 2.60; C6 1.32 -3.45 1.90; H7 1.27 -4.51 2.21; C8 2.57 -2.69 1.98; H9 3.46 -3.10 2.47; C10 2.21 -1.28 2.11; H11 2.90 -0.56 2.56; Co(s) 1.51 -0.69 0.12; Co(s) 0.18 1.47 0.08; Co(s) -1.14 -0.74 0.01; Co(s) 0.14 -2.89 0.10; Co(s) 2.69 -2.87 0.01"}}, "run_times": ["a search for a fragment's poses with the learned potential PET-MAD (75 atoms): 680 s on 16 vCPUs (Intel Xeon).", "a search for a step's saddles with the learned potential PET-MAD (75 atoms): 871 s on 16 vCPUs (AMD EPYC).", "rev-vdW-DF2 search for a saddle and its ends in our DFT code, with the learned potential PET-MAD choosing the steps, 2 runs (75 atoms): 1,222 to 3,733 s each on 16 vCPUs (Intel Xeon).", "rev-vdW-DF2 relaxation of a slab in our DFT code (64 atoms): 82 s on 16 vCPUs (Intel Xeon).", "rev-vdW-DF2 single point on a slab in our DFT code, with a search for lower electronic states, 3 runs (64 to 75 atoms): 138 to 294 s each on 16 vCPUs (Intel Xeon).", "r²SCAN+rVV10 single point on a slab in our DFT code, with a search for lower electronic states, 2 runs (64 to 75 atoms): 241 to 632 s each on 16 vCPUs (AMD EPYC, Intel Xeon).", "optB88-vdW single point on a slab in our DFT code, with a search for lower electronic states, 2 runs (64 to 75 atoms): 277 to 473 s each on 16 vCPUs (Intel Xeon).", "RPBE single point on a slab in our DFT code, with a search for lower electronic states, 2 runs (64 to 75 atoms): 124 to 326 s each on 16 vCPUs (AMD EPYC, Intel Xeon).", "searches for saddles and their ends with a learned potential, and not DFT (75 atoms): 7 s on one shared H100.", "rev-vdW-DF2 force constants of an adsorbate by finite differences in our DFT code, 2 runs (75 atoms): 638 to 1,203 s each on 16 vCPUs (AMD EPYC, Intel Xeon)."]}